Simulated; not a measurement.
{"formula": "YAsO4", "space_group": "I4_1/amd", "property": "point defect", "of": {"defect": "Mg on Y's site"}, "method": {"name": "DD-RSH-CAM supercell at one k-point, with the atoms held where r²SCAN left them after a search in PBEsol, and corrected for its size", "program": "VASP 6.6.1, with our DFT code for the band gap and the permittivities, and pydefect 0.10.1 for the correction", "known_error": "Four deep acceptors' levels were 0.4 to 1.2 eV deeper than measured."}, "notes": ["Charges from +1 to −1 were calculated, in a supercell of 48 atoms whose images lie 9.5 Å apart. There, at one mean-value k-point, away from Γ, VASP relaxed ten defect structures with PBEsol, and then, with r²SCAN, the best at each charge that the defect held. A relaxation stops, often at its first step in the second functional, once it is predicted to gain under 4 meV more in the first or 8 meV in the second, and that gain is counted. One that runs out of steps may have up to 50 meV left. The size correction (after Kumagai and Oba) uses a static permittivity of 8.9 to 10.2 by axis.", "Only the nearest neighbours are listed, so longer bonds may be left out.", "In our tests on nine oxides of Zn, Cd or main-group metals, DD-RSH-CAM's gap was always wider than the measured one, by 0.7 eV on average. So this gap may be too wide, and levels may lie nearer one edge or both than is given.", "The remaining notes are on the crystal's structure and ground state.", "The gap in r²SCAN is typically 20 to 30% too narrow, by our tests."], "caution": "Some of these results are doubtful; see the notes after them.", "structure": {"origin_choice": 2, "cell": {"a": 7.067, "c": 6.297}, "sites": [["Y", "4a", 0, 0.75, 0.125], ["As", "4b", 0, 0.25, 0.375], ["O", "16h", 0, 0.0686, 0.2008]], "relaxed_in": "r²SCAN", "starting_structure": "a calculated one from the Materials Project"}, "values": {"host_band_gap_eV": 8.15, "stable_charges": [0, -1], "further_charges_may_be_stable": true, "transition_levels": [{"charges": "0/-1", "above_valence_band_eV": 2.46, "below_conduction_band_eV": 5.69}]}, "ground_state": {"method": "r²SCAN", "program": "our DFT code", "energy_above_hull_meV_per_atom": 0, "magnetic_order": "none"}, "notes_on_the_results": {"notes": ["VASP then ran DD-RSH-CAM on two of the defect's structures and on the perfect cell, with the atoms held. Those are the states that were stable in r²SCAN or might become so, and the hybrid hasn't tested any other charge. The valence-band top is the perfect cell's highest level, moved by r²SCAN's step from its k-point to the true top, and the gap of 8.2 eV is DD-RSH-CAM's by our DFT code. DD-RSH-CAM's share of exact exchange falls from 100% at short range to 30% at long range, which is the inverse of the crystal's electronic permittivity, and is half way between at 0.3 Å.", "As the Fermi level rises through the gap, the defect's charge goes from 0 to −1. (0/−1) lies 2.46 eV above the valence-band top and 5.69 eV below the conduction-band bottom. No positive state was found to be stable in the gap (but no starting structure put a second hole into the first one's distortion).", "Counting from the valence-band top, the study from r²SCAN's energies, in HSE06's gap of 6.1 eV, has (0/−1) at 1.50 eV. That puts (0/−1) 4.61 eV below HSE06's conduction-band bottom. That study's energy at a charge of 0 isn't plain r²SCAN's, whose self-interaction tends to spread a carrier. The trapped hole's energy is taken from its orbital, as calculated in the same structure without that carrier.", "At a charge of −1, it has 8 O at 2.22 to 2.45 Å, where Y had 8 O at 2.30 to 2.42 Å. At a charge of 0, with one unpaired electron and 81% of the atoms' spin on one O, it has 7 O at 2.11 to 2.44 Å, where Y had 8 O at 2.30 to 2.42 Å (of which 1 O is now 2.97 Å away), and lies 0.3 Å off the site.", "At a charge of 0, DD-RSH-CAM leaves a force of 1.3 eV/Å, net of any in the perfect cell, on an atom, so that state might gain up to some tenths of an eV by relaxing. With self-interaction taken out, the study in r²SCAN traps a hole 1.50 eV from the valence-band top, at a charge of 0. Methods can differ by half an eV or more on such a carrier, even on one structure."]}, "run_times": {"this_property": ["Our DFT code, r²SCAN DFPT permittivity and Born charges with their ground state (12 atoms, 4×4×4 k-mesh, further k-points of its own for the field's response): 17 s on 4 vCPUs (AMD EPYC).", "Our DFT code, RPA@r²SCAN dielectric matrix at one q-point with its ground state (12 atoms, 4 k-points, 656 empty bands, 150 eV screening cutoff): 18 s on 16 vCPUs (Intel Xeon).", "Our DFT code, DD-RSH-CAM single point (12 atoms, 32 k-points): 10 s on 16 vCPUs (AMD EPYC).", "Our DFT code, DD-RSH-CAM's screened stand-in single point with band energies (12 atoms, 32 k-points, bands at 2 k-points): 24 s on 16 vCPUs (Intel Xeon).", "Our DFT code, r²SCAN single point (12 atoms, 4×4×4 k-mesh): 3 s on 4 vCPUs (Intel Xeon 6975P-C).", "Our DFT code, HSE06 single point with band energies (12 atoms, 32 k-points, bands at 2 k-points): 23 s on 16 vCPUs (AMD EPYC).", "Our DFT code, r²SCAN single point with band energies (12 atoms, 5×5×5 k-mesh, bands at 4 k-points): 7 s on 4 vCPUs (AMD EPYC).", "Our DFT code, r²SCAN DFPT Γ-point phonons, permittivity and Born charges with their ground state (12 atoms, 4×4×4 k-mesh, further k-points of its own for the field's response): 17 s on 16 vCPUs (AMD EPYC).", "pydefect, finite-size charge corrections, 17 runs: 2 to 4 s each on 4 vCPUs, summing to 42 s.", "Its runs, timed or not, include those on the perfect crystal, and the semilocal search for the defect's structures."]}}